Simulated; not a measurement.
{"formula": "TlCrBr4", "space_group": "C2/c", "property": "orbital make-up of the electronic states", "method": {"name": "r²SCAN+U+rVV10 (U = 1 eV on Cr), with Löwdin's projections of the states", "program": "our DFT code", "known_error": "In our tests on eleven compounds of Cr to Ni, VASP's U, which acts on other orbitals than our DFT code's, gave the d states 1 to 9 points more of the valence edge, in one made the lowest empty state another band's, and moved the d states' centre up by up to 0.4 eV and the anion's p down by up to 0.6 in the five where those were compared, while another choice of orbitals often changes a share by 10 to 60% of itself."}, "notes": ["Our DFT code projects the states on free atoms' orbitals, made orthogonal by Löwdin's method, and our own script averages over energy, so counts and shares are approximate.", "A shell's centre is the mean energy of the middle 80% of its filled states, over all its element's atoms, and its marks are the means around their 10% and 90% points. Its count includes its share of the bonds, so a formally empty shell has one too.", "Energies are from the valence-band top, and states are counted down to −17 eV. A shell may have gaps between its marks, so its centre is a mean and needn't be a level. Weight in a distant band can pull a mark far out, and the centre too.", "The U lowers the filled states of the shell that it acts on and raises the empty ones, so these figures depend on its size.", "The shares of the highest filled and the lowest empty state are means over any states that are degenerate with them. Those within 0.3 eV can differ, since a flatter band nearby can outweigh that state.", "The rest of the states lies in shells that aren't named, such as most elements' outer s, or in no orbital, as between the atoms. Most metals' empty p shells aren't projected on, so their neighbours' counts and shares take in part of that weight.", "These states are calculated without spin–orbit coupling, which would split Br 4p and Tl 6p.", "The remaining notes are on the crystal's structure and ground state.", "In our tests on five chlorides and bromides, the gap in r²SCAN with a U was up to 1.5 eV too narrow.", "r²SCAN+U+rVV10 can choose the wrong magnetic order, or give one to a crystal that really has none."], "caution": "The crystal's structure or ground state is in some doubt; see the notes after the results.", "structure": {"cell": {"a": 9.536, "b": 13.665, "c": 6.334, "beta": 116.35}, "sites": [["Tl", "4e", 0, 0.1473, 0.25], ["Cr", "4e", 0, 0.5722, 0.25], ["Br", "8f", 0.1718, 0.4428, 0.186], ["Br", "8f", 0.1568, 0.2965, 0.6893]], "relaxed_in": "r²SCAN+U+rVV10 (U = 1 eV on Cr)", "starting_structure": "a calculated one from the Alexandria database"}, "values": {"filled_shells": {"Tl 6s": {"electrons_per_atom": 2.0, "centre_eV": -3.81, "lower_mark_eV": -4.9, "upper_mark_eV": -0.7}, "Tl 6p": {"electrons_per_atom": 0.8, "centre_eV": null, "lower_mark_eV": null, "upper_mark_eV": -0.7}, "Cr 3d": {"electrons_per_atom": 4.5, "centre_eV": -2.58, "lower_mark_eV": -4.5, "upper_mark_eV": -1.1}, "Br 4p": {"electrons_per_atom": 5.4, "centre_eV": -2.17, "lower_mark_eV": -4.2, "upper_mark_eV": -0.6}}, "shares_within_0.3_eV_of_the_valence_band_top_percent": {"Br 4p": 84, "Tl 6s": 9, "Cr 3d": 4, "Tl 6p": 2, "the rest": 1}, "shares_within_0.3_eV_of_the_conduction_band_bottom_percent": {"Cr 3d": 58, "Br 4p": 33, "Tl 6p": 3, "the rest": 6}, "shares_of_the_highest_filled_state_percent": {"Br 4p": 81, "Tl 6s": 14, "Tl 6p": 3, "Cr 3d": 1, "the rest": 1}, "shares_of_the_lowest_empty_state_percent": {"Cr 3d": 61, "Br 4p": 26, "Tl 6p": 4, "the rest": 8}, "other_spins_edge_below_the_valence_band_top_eV": 0.01, "other_spins_edge_above_the_conduction_band_bottom_eV": 1.44, "top_and_bottom_have_opposite_spins": false}, "ground_state": {"method": "r²SCAN+U+rVV10", "program": "our DFT code", "energy_above_hull_meV_per_atom": 65, "magnetic_order": "ferromagnetic", "kind_of_order_is_decided_in_this_method": false}, "notes_on_the_results": {"notes": ["Part of Tl 6p lies far down, among the s bands, which pull its lower mark down to −14.4 eV, and can pull its centre too, which comes out at −4.11 eV, so neither is given as a value.", "The remaining notes are on the crystal's structure and ground state.", "The crystal's relaxation moved far from the starting structure.", "The magnetic order is undecided, since the lowest states are too close to rank with confidence.", "The gap depends on the order: in r²SCAN+U+rVV10 and on the same k-points, another state, with opposed spins and no net moment, has a gap that is 0.06 eV wider."]}, "run_times": {"this_property": ["Our DFT code, r²SCAN+U+rVV10 single point with density of states (12 atoms, 80 k-points, 640-point k-mesh for the density of states, spin-polarised): 2.4 min on 16 vCPUs (Intel Xeon)."]}}